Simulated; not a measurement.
{"film": "Rh", "face": "Rh(100)", "precursor": "Rh(EtCp)(cod)", "co_reactants": ["HCOOH"], "abbreviations": {"EtCpH": "1-ethylcyclopentadiene, C7H10", "EtCp": "ethylcyclopentadienyl, C7H9", "cod": "1,5-cyclooctadiene, C8H12"}, "about": "A calculated cycle of thermal atomic layer deposition (ALD), in growth on one face of the film itself, so it says nothing of nucleation on another material. Its values are calculated, and use a measurement only where they say so. The precursor and the process may never have been tried, and volatility wasn't calculated. * marks an adsorbed species, (g) a gas and (s) a solid. Formulas show which atoms are joined, and no multiple bonds.", "caveat": "In rev-vdW-DF2's tests of this slab with Cl, CO and an adatom, a finer k-mesh than the energies' moved an energy of adsorption by up to 0.01 eV (0.6%), a wider cell (where the site was the same) by 0.007 eV (0.4%), and more held layers by 0.02 eV (1.1%), where the percentages are of those energies' mean size.", "series": ["Thermal ALD on Rh(100) with HCOOH, in which the metal's precursor changes", "Thermal ALD on Rh(100) from Rh(EtCp)(cod), in which the co-reactant changes", "Thermal ALD from Rh(EtCp)(cod) and HCOOH, in which the film or its face changes"], "conditions": "Rh(EtCp)(cod) at 10 Pa for 2 s, then HCOOH at 100 Pa for 10 s, each followed by 5 s in vacuum.", "method": {"slab": "The slab was cut from the crystal at rev-vdW-DF2's lattice (a = 3.811 Å), and is 7.6 Å thick, with its lowest 60% of atoms held. In rev-vdW-DF2 its surface energy is 14% above that of the lowest face that was tried, (111).", "dft": "Plane-wave PAW DFT in our DFT code. Each adsorbed fragment and each step was calculated alone on a slab about 11 to 14 Å wide. Learned potentials proposed poses and paths, and rev-vdW-DF2 gave the structures and the adsorbates' harmonic vibrations. r²SCAN+rVV10, optB88-vdW and RPBE are single points on those. optB88-vdW is close kin to rev-vdW-DF2, so their agreement shows little. RPBE has no dispersion, and can leave a molecule unbound on those structures, which acts as a false barrier to its landing, so its kinetics means little for bulky precursors.", "network": "The steps were listed by rule: the loss of each ligand, the scissions of small fragments, chosen transfers of H and of ligands, and the ways to volatile products. A step outside that list may be faster. A metal complex or silane that any of our cycles doses is taken only in the pose in which it lands, even where a step makes it on the face. Some have a form that is lower by 0.2 to about 2 eV, so such a step can be far too slow. A larger ligand breaks down only by the one or two routes that a rough search with the learned potential PET-MAD found easiest, and takes H in one order. That choice matters: for one Ru precursor, adding other cycles' carbon fragments cut the growth 7 to 600 times, and the precursor's own deposition thousands of times.", "rates": "Harmonic transition-state theory, on the adsorbates' own modes less a saddle's lowest, with those under 50 cm⁻¹ raised to that, and ideal gases with their full entropy. There's no tunnelling, and equivalent paths count once. Diffusion and a molecule's landing in its adsorbed state are assumed to have no barrier. An atom joins or leaves a solid, with no barrier, as a bare adatom. On a flat face a lone one usually lies well above the solid, so the last ligand may leave more easily at a real step or island. A metal atom can also do so with one of the face's O, as at a kink, and in a further run with one halogen. Either can give etching, which may or may not be real. Where DFT's layers of a compound film's own elements, or of Al or Zn, gather into islands, atoms also pass straight between those and the solids, which can speed etching as well as growth, though a step's values are a lone adatom's. Other atoms first have to leave theirs.", "simulation": "Our own mean-field rate equations, with 15 sites a nm² and nothing fitted to measurements, ran from the clean face for up to 100 cycles. Residues can go on building up for thousands, so even a growth that isn't marked as still changing may later fall, or stop. By-products never return, one with a metal, Si or B but no C or H leaves no faster than its vapour pressure in that functional allows (where it isn't also a reactant, and the calculated solids and 100 Pa of O2 can make it up; RPBE's is often many powers of ten above the others', and can give false etching), and the face keeps its structure. In a cycle, residues stay on top and block the face, and a solid that their chemical potentials favour is only noted. The precursor was also run by itself, on the steps that all its cycles on this face share, and once more with its metal's carbides, nitrides, oxides and phosphides free to grow and one atomic layer of the film within reach. Any carbon of its own can also become graphite, with no barrier, in a third such run, and in no other. In those three its own O, and its N except on a nitride, are crowded as its other fragments are. No other solid has a surface of its own, so the model can miss the growth of an oxide that ends a real window. The cycles ended sooner only where they repeated exactly, or were very slow to integrate. Any others are marked as still changing if their deposit varied by over 5% plus 0.005 atoms a nm² in the last 30, unless they swing. A swing's mean can depend on the time steps. Bare foreign adatoms that are under 1e-20 a site name no solid, unless the face also holds islands of them, or bare carbon chains.", "crowding": "A fragment's binding weakens as in DFT's layers of it, or of one with the same two or more atoms other than H, and steeply beyond the densest, which a small cell can make too sharp for a large ligand. Any other, and NH3, is raised by the layer's spreading pressure times its van der Waals footprint, and if it's volatile by at most its binding. Any attraction in DFT's layers is left out, unless single atoms gather into islands. A gas with a calculated vapour pressure counts as volatile above 1e-4 Pa, a sharp switch that can itself start or stop the growth. Only this cycle's own layers lend their curves, so another cycle on this face may crowd the same fragment differently. A molecule that may lie on top of the layer takes almost no room, so one that evaporates slowly can pile up past a layer. A metal complex's saddle is raised as its reactants are, and any other by the mean of its two sides. There are no hydrogen bonds between unlike species, so NH3 and H2O are hindered too much. In 5678 of our rev-vdW-DF2 calculations of a fragment or a saddle in a layer of another, made after this rule was chosen, the mean rise was 0.52 eV, and 0.80 eV by this rule, whose mean error was 0.50 eV (77% of the rises' mean size). 40% of those layers were of O, CO, Cl or F, and 75% on pure metals. A full layer can jam, since a step's products need their whole size in it, which can give a false lack of growth. Growth can be very sensitive to those sizes: making one residue 7% smaller cut one cycle's a hundredfold, and giving fragments that differ only in H their own sizes, in place of one, moved some onsets by over 200 K, in several functionals alike. The model also assumes that H crowds only H, that bare metal atoms crowd only each other, that a co-reactant's own O, N, halogen, Si, B, Al or Zn species crowd only each other (but for O beside a halide or oxide precursor), and that all the rest crowd each other. In DFT's layers those groups do crowd each other. The assumption stands in for a real layer's defects and for reactions on top of it, so the groups' amounts can add up to more than a real face holds. One further run has a single group. Where a layer was calculated in two cells, and its lone fragment binds more strongly in the wider one than in the narrower, that gain is left out, as is any smaller repulsion."}, "checks_against_measurements": ["This model missed our pass mark against published processes (70% of each outcome right, and temperatures within 50 K, better than guessing their median and 75% in order). So did an earlier version, whose cases guided its changes. It ran at its own doses, on flat faces, and is fitted to no case, but wasn't built blind to any. Growth counted, self-limited or not, at any temperature that the paper tried, unless one foreign solid stayed favoured. The figures are rev-vdW-DF2's. Its new cases are too few for a pass. Of 6 processes that grew the metal, it grew it in 3, but all of those are just old cases with one more dose. In 6 that grew an oxide or a nitride, it grew no metal, but nothing else either. For 7 precursors, its temperatures of decomposition were a mean 219 K from the published ones (42% of the absolute temperature; +162 K with its sign), or 120 K (23%; +40 K) if their carbon can become graphite, against 85 K for guessing their median. Many of the published ones are only upper bounds, and one is disputed. On the old cases, which are no test of the changes, it grew the metal in 19 of the 24 that did (RPBE in 4, and rev-vdW-DF2 in 2 if every adsorbate crowds every other), and wrongly in 3 of the 11 that didn't. It was off by 78 K (16%; +58 K) in 18 lowest reported temperatures of growth, against 47 K for guessing, and by 267 K (50%; +255 K) in 8 of decomposition, or 126 K (24%; +37 K) with graphite, against 86 K. Temperatures outside 50 to 650 °C count as those ends, and without graphite 9 of the 15 precursors didn't decompose below 650 °C. Most of the processes that grew the metal burn the ligands of Ru, Rh or Ir, and none confirms the model's growth from a chloride, or of a silicide or an aluminide.", "The model also missed our pass mark on published processes for Co, Cu, Ni, Pt, W and four nitrides, with no silicide or aluminide among them. They were listed beforehand, but the model was then changed after runs on closely related cycles, and a few weren't calculated. In rev-vdW-DF2 it grew the metal in 13 of 15 that did (7 if every adsorbate crowds every other, and 4 in RPBE), though two of those were only a Cu precursor's own decomposition. The count stayed at 13 until more of nitrogen's steps were added, which made it 14, but that came after these results had been seen, so the gain is no test. It grew the metal in just 2 of 12 more that had been set aside as poorer tests. It grew a conducting nitride in 2 of 10 that did, and only from 450 °C. Of 28 that gave an oxide, another nitride or nothing, it wrongly grew the conductor in 11 (4 with that crowding), and nothing in 14. With O₂ or O₃ as the only co-reactant, all 12 processes of Co, Cu, Ni and W really gave oxides, but it gave the metal in 7. It was off by a mean 122 K (23% of the absolute temperature; +89 K with its sign) in 11 lowest reported temperatures of growth, most of all on the nitrides, against 79 K for guessing their median. In 11 temperatures of decomposition, many only bounds and none on Cu or Ni, it was off by 264 K (51%; +264 K), or 135 K (26%; +84 K) with graphite, against 66 K. Those figures count as 650 °C the 2 that didn't grow below that, and the 7 that didn't decompose (1 with graphite).", "Against the tabulated enthalpies of 26 whole reactions of 12 precursors (halides, carbonyls and RuO₄), for each molecule of precursor, the mean absolute error was 1.57 eV (47% of the mean size) in rev-vdW-DF2, 1.59 (47%) in r²SCAN+rVV10, 1.94 (57%) in optB88-vdW and 1.76 (52%) in RPBE. Every one was too far uphill in every method, so the methods' spread doesn't show this error. VASP repeated three of them in all but RPBE, and was a further 0.05 to 0.36 eV uphill (2% to 13% of the error). In rev-vdW-DF2, 93 differences between them of over 0.3 eV (5.1 on average) were 15% off, and 95% had the right sign. So rev-vdW-DF2 missed our pass mark (0.5 eV and 15%). For 3 that burn two precursors' ligands, the mean absolute error was 5.53 eV (8.9% of the mean size) in rev-vdW-DF2, 4.46 (7.1%) in r²SCAN+rVV10, 5.67 (9.1%) in optB88-vdW and 4.88 (7.8%) in RPBE. So rev-vdW-DF2 missed our pass mark (the same).", "Against 15 barriers of small molecules on Ru, Rh, Ir and NiAl, derived from measurements (three are those of functionals that match molecular beams, one of them RPBE), the mean absolute error was 0.41 eV (46% of the mean size) in rev-vdW-DF2, 0.50 (55%) in r²SCAN+rVV10, 0.35 (39%) in optB88-vdW and 0.16 (18%) in RPBE. On average rev-vdW-DF2 put the 7 from the gas 0.56 eV (77%) too low, the 5 splittings on the surface 0.29 eV (31%) too low and the 3 recombinations 0.28 eV (22%) too high. In rev-vdW-DF2, 29 differences between them of over 0.2 eV (0.87 on average) were 58% off, and 86% had the right sign. So rev-vdW-DF2 missed our pass mark (0.2 eV and 25%, with differences under 50% off and 85% right in sign). RPBE met it. Trends between faces are barely tested. No measured case had a halogen, a precursor or a large ligand, or was on Mo or a silicide.", "Against 9 binding energies of H, O and small molecules on Ru, Rh and Ir, derived from measurements, the mean absolute error was 0.33 eV (29% of the mean size) in rev-vdW-DF2, 0.49 (43%) in r²SCAN+rVV10, 0.33 (29%) in optB88-vdW and 0.29 (25%) in RPBE. In rev-vdW-DF2, all of them were too strong. RPBE's error is mostly that of NH₃ and two alkanes, which it binds too weakly or not at all. In rev-vdW-DF2, 7 differences between them of over 0.2 eV (0.61 on average) were 25% off, and 100% had the right sign. So rev-vdW-DF2 missed our pass mark (0.2 eV and 25%, with differences under 50% off and 85% right in sign). Trends between faces are barely tested. No measured case had a halogen, a precursor or a large ligand, or was on Mo or a compound."], "this_network": {"fragments": 114, "steps": {"with a saddle": 149, "with no saddle on their lowest proposed path": 1, "with an estimated top": 6}, "layers": 13}, "how_steps_are_given": "Each functional's list is the reaction energy and the barrier (electronic, in eV), and log10 of the rate constant per second at 200, 300 and 400 °C. All are for the bare face, and count from reactants that lie apart, so crowding changes them. A rate is the constant times each reactant's coverage, and a landing's is for one site at its dose's pressure. The bonds and the prefactor are rev-vdW-DF2's, and the prefactor goes with the electronic barrier at 300 °C. The lists of fastest steps rank only scissions, chosen transfers and desorption, and not additions or most other reverse steps, which may be faster.", "cycle": {"simulation": "rev-vdW-DF2's at 400 °C", "outcome": "self-limited growth", "its last cycle's balance for each Rh atom, to two figures, without traces but with side reactions, which an endless supply of gas can make huge": "Rh(EtCp)(cod)(g) + 460000 HCOOH(g) → Rh(s) + 450000 CO2(g) + 8900 CO(g) + 450000 H2(g) + 8900 H2O(g)", "route": "One closed route along that cycle's net flows, for one unit of Rh. Others run beside it, so its net reaction needn't be the balance.", "net": {"reaction": "Rh(EtCp)(cod)(g) + 15 HCOOH(g) → Rh(s) + 30 CO(g) + 51/2 H2(g)", "electronic energy, and free energy at 200, 300 and 400 °C with each gas at 1 bar, in eV": {"rev-vdW-DF2": [38.03, 5.03, -0.47, -6.0], "r²SCAN+rVV10": [41.46, 8.45, 2.96, -2.57], "optB88-vdW": [35.38, 2.37, -3.12, -8.65], "RPBE": [32.16, -0.85, -6.34, -11.87]}, "agreement": "The functionals disagree on the sign at 300 °C, where they differ by up to 9.30 eV, or 289% of its mean size.", "by_other_methods": {"about": "Enthalpy at 298 K, partly from measurement. The gases and the solid's free atoms are in each method, in Gaussians, with rev-vdW-DF2's vibrations. The atoms condense by their elements' measured enthalpies of sublimation (CRC Handbook, 2000), and a compound forms from its elements in rev-vdW-DF2. It has no spin–orbit coupling, whose lowering of a heavy atom would put deposition further downhill. No rate or simulation uses it. Against the tabulated enthalpies of 12 reductions of gaseous halides and oxides by H₂, the mean absolute error was 0.46 eV (20% of the mean size) in ωB97M-V, 0.55 (23%) in ωB97M(2) and 0.35 (15%) in CCSD(T). So ωB97M-V missed our pass mark (0.5 eV and 15%). On the 26 reactions by which the slabs' methods were checked, the mean absolute error was 0.72 eV (21% of the mean size) in ωB97M-V, 0.85 (25%) in ωB97M(2) and 0.32 (9.4%) in CCSD(T). On the 3 that burn ligands, the mean absolute error was 1.68 eV (2.7% of the mean size) in ωB97M-V, 1.68 (2.7%) in ωB97M(2) and 0.32 (2.1%) in CCSD(T) (on the 1 that gave a value). No scored case had Rh or Ir.", "enthalpy_at_25_°C_eV": {"CCSD(T)": 22.28, "ωB97M-V": 24.12, "ωB97M(2)": 23.74}}}, "doses": [{"dose": "Rh(EtCp)(cod)", "sum": "Rh(EtCp)(cod)(g) → Rh(s) + 2 CCCHCHCC* + 17/2 H2(g) + 3 C*", "steps": [{"step": "Rh(EtCp)(cod)(g) → Rh(EtCp)(cod)*", "rev-vdW-DF2": [-1.96, 0.0, 3.7, 3.6, 3.6], "r²SCAN+rVV10": [-2.43, 0.0, 3.7, 3.6, 3.6], "optB88-vdW": [-1.99, 0.0, 3.7, 3.6, 3.6], "RPBE": [0.12, 0.12, -2.2, -2.0, -1.7]}, {"step": "Rh(EtCp)(cod)* → Rh(cyclo[CH2CH2CHCHCH2CHCHCH])(EtCp)* + H*", "note": "Its top is the highest of several saddles.", "rev-vdW-DF2": [-1.99, 0.0, 13.0, 13.1, 13.1], "r²SCAN+rVV10": [-2.34, 0.0, 13.0, 13.1, 13.1], "optB88-vdW": [-1.76, 0.0, 13.0, 13.1, 13.1], "RPBE": [-0.74, 0.31, 10.9, 11.1, 11.3], "bonds_at_the_saddle": "C–H 1.46 Å", "log10_prefactor": 13.1}, {"step": "Rh(cyclo[CH2CH2CHCHCH2CHCHCH])(EtCp)* → Rh(EtCp)* + cyclo[CH2CH2CHCHCH2CHCHCH]*", "note": "Its top is the highest of several saddles.", "rev-vdW-DF2": [-0.46, 0.61, 5.0, 6.2, 7.0], "r²SCAN+rVV10": [-0.43, 0.5, 6.1, 7.1, 7.8], "optB88-vdW": [-0.64, 0.56, 5.5, 6.6, 7.4], "RPBE": [-0.96, 1.07, 0.1, 2.1, 3.6], "bonds_at_the_saddle": "Rh–C 2.53 Å", "log10_prefactor": 11.5}, {"step": "cyclo[CH2CH2CHCHCH2CHCHCH]* → cyclo[CH2CHCHCH2CHCHCHCH]* + H*", "rev-vdW-DF2": [-0.61, 0.24, 10.9, 11.1, 11.3], "r²SCAN+rVV10": [-0.73, 0.2, 11.3, 11.5, 11.7], "optB88-vdW": [-0.52, 0.33, 10.0, 10.4, 10.7], "RPBE": [-0.4, 0.37, 9.5, 10.0, 10.3], "bonds_at_the_saddle": "C–H 1.33 Å", "log10_prefactor": 13.3}, {"step": "cyclo[CH2CHCHCH2CHCHCHCH]* → cyclo[CH2CHCHCHCHCHCHCH]* + H*", "rev-vdW-DF2": [-0.48, 0.59, 7.3, 8.3, 9.0], "r²SCAN+rVV10": [-0.57, 0.58, 7.3, 8.3, 9.0], "optB88-vdW": [-0.46, 0.62, 6.9, 8.0, 8.7], "RPBE": [-0.44, 0.61, 7.1, 8.1, 8.8], "bonds_at_the_saddle": "C–H 1.22 Å", "log10_prefactor": 13.4}, {"step": "cyclo[CH2CHCHCHCHCHCHCH]* → cyclo[CCHCH2CHCHCHCHCH]* + H*", "rev-vdW-DF2": [0.23, 0.68, 7.5, 8.5, 9.2], "r²SCAN+rVV10": [0.16, 0.65, 7.7, 8.7, 9.4], "optB88-vdW": [0.34, 0.79, 6.3, 7.5, 8.4], "RPBE": [0.39, 0.83, 5.8, 7.1, 8.0], "bonds_at_the_saddle": "C–H 1.66 Å", "log10_prefactor": 14.4}, {"step": "Rh(EtCp)* → Rh(cyclo[C(CHCH3)CHCHCHCH])* + H*", "rev-vdW-DF2": [-0.61, 0.84, 5.9, 7.1, 8.0], "r²SCAN+rVV10": [-0.8, 0.86, 5.6, 6.9, 7.8], "optB88-vdW": [-0.47, 0.88, 5.4, 6.7, 7.7], "RPBE": [0.17, 1.08, 3.3, 5.0, 6.2], "bonds_at_the_saddle": "C–H 1.84 Å", "log10_prefactor": 14.4}, {"step": "cyclo[CCHCH2CHCHCHCHCH]* → cyclo[CCCH2CHCHCHCHCH]* + H*", "rev-vdW-DF2": [-0.15, 0.46, 9.4, 10.0, 10.5], "r²SCAN+rVV10": [-0.19, 0.47, 9.3, 10.0, 10.4], "optB88-vdW": [-0.09, 0.53, 8.6, 9.4, 10.0], "RPBE": [-0.04, 0.57, 8.2, 9.1, 9.7], "bonds_at_the_saddle": "C–H 1.56 Å", "log10_prefactor": 14.1}, {"step": "Rh(cyclo[C(CHCH3)CHCHCHCH])* → Rh* + cyclo[C(CHCH3)CHCHCHCH]*", "note": "Its top is the highest of several saddles.", "rev-vdW-DF2": [-0.13, 0.61, 6.6, 7.6, 8.4], "r²SCAN+rVV10": [-0.14, 0.65, 6.2, 7.3, 8.1], "optB88-vdW": [-0.17, 0.61, 6.5, 7.6, 8.4], "RPBE": [-0.12, 0.74, 5.2, 6.5, 7.4], "bonds_at_the_saddle": "Rh–C 2.29 Å", "log10_prefactor": 13.0}, {"step": "cyclo[CCCH2CHCHCHCHCH]* → cyclo[CCCH2CHCCHCHCH]* + H*", "rev-vdW-DF2": [0.03, 0.52, 8.7, 9.5, 10.1], "r²SCAN+rVV10": [-0.04, 0.5, 9.0, 9.7, 10.2], "optB88-vdW": [0.61, 7.8, 8.7, 9.4], "RPBE": [0.61, 7.9, 8.8, 9.4], "bonds_at_the_saddle": "C–H 1.62 Å", "log10_prefactor": 14.1}, {"step": "cyclo[CCCH2CHCCHCHCH]* → cyclo[CCCHCHCCHCHCH]* + H*", "rev-vdW-DF2": [0.09, 1.0, 4.4, 5.9, 7.1], "r²SCAN+rVV10": [-0.01, 0.99, 4.5, 6.1, 7.2], "optB88-vdW": [0.13, 1.1, 3.3, 5.1, 6.3], "RPBE": [0.18, 1.12, 3.1, 4.9, 6.1], "bonds_at_the_saddle": "C–H 1.57 Å", "log10_prefactor": 14.7}, {"step": "cyclo[CCCHCHCCHCHCH]* → CHCHCCCHCHCCH*", "rev-vdW-DF2": [-1.08, 0.87, 5.2, 6.7, 7.8], "r²SCAN+rVV10": [-1.11, 0.93, 4.6, 6.2, 7.3], "optB88-vdW": [-1.09, 0.92, 4.7, 6.2, 7.4], "RPBE": [-1.14, 0.95, 4.3, 6.0, 7.2], "bonds_at_the_saddle": "C–C 1.91 Å", "log10_prefactor": 14.4}, {"step": "cyclo[C(CHCH3)CHCHCHCH]* → cyclo[C(CHCH2)CHCHCHCH]* + H*", "rev-vdW-DF2": [-0.33, 0.39, 9.8, 10.3, 10.7], "r²SCAN+rVV10": [-0.42, 0.36, 10.1, 10.6, 10.9], "optB88-vdW": [-0.26, 0.49, 8.8, 9.5, 9.9], "RPBE": [-0.12, 0.58, 7.8, 8.7, 9.2], "bonds_at_the_saddle": "C–H 1.48 Å", "log10_prefactor": 13.8}, {"step": "cyclo[C(CHCH2)CHCHCHCH]* → cyclo[C(CHCH)CHCHCHCH]* + H*", "rev-vdW-DF2": [0.02, 0.51, 8.8, 9.5, 10.0], "r²SCAN+rVV10": [-0.06, 0.47, 9.1, 9.8, 10.2], "optB88-vdW": [0.1, 0.6, 7.8, 8.7, 9.3], "RPBE": [0.15, 0.63, 7.4, 8.4, 9.0], "bonds_at_the_saddle": "C–H 1.62 Å", "log10_prefactor": 13.9}, {"step": "cyclo[C(CHCH)CHCHCHCH]* → CHCHCHCHCCHCH*", "rev-vdW-DF2": [0.38, 1.03, 2.5, 4.4, 5.7], "r²SCAN+rVV10": [0.31, 1.04, 2.4, 4.3, 5.6], "optB88-vdW": [0.37, 1.08, 2.0, 4.0, 5.3], "RPBE": [0.39, 1.07, 2.1, 4.1, 5.4], "bonds_at_the_saddle": "C–C 2.01 Å", "log10_prefactor": 13.4}, {"step": "CHCHCCCHCHCCH* → CHCCHCHCC* + C2H2*", "rev-vdW-DF2": [-0.47, 1.02, 2.9, 4.8, 6.1], "r²SCAN+rVV10": [-0.67, 1.02, 2.9, 4.8, 6.1], "optB88-vdW": [-0.37, 1.11, 2.0, 4.0, 5.4], "RPBE": [-0.35, 1.03, 2.9, 4.7, 6.0], "bonds_at_the_saddle": "C–C 1.81 Å", "log10_prefactor": 13.7}, {"step": "CHCHCHCHCCHCH* → CHCHCCHCHCHC* + H*", "rev-vdW-DF2": [-0.17, 0.56, 9.3, 10.1, 10.7], "r²SCAN+rVV10": [-0.25, 0.55, 9.3, 10.1, 10.7], "optB88-vdW": [-0.06, 0.67, 8.1, 9.1, 9.8], "RPBE": [-0.08, 0.64, 8.4, 9.4, 10.0], "bonds_at_the_saddle": "C–H 1.49 Å", "log10_prefactor": 15.0}, {"step": "CHCHCCHCHCHC* → CCHCHCHC* + C2H2*", "rev-vdW-DF2": [-0.16, 1.15, 1.5, 3.5, 5.0], "r²SCAN+rVV10": [-0.28, 1.15, 1.5, 3.5, 5.0], "optB88-vdW": [-0.13, 1.17, 1.3, 3.4, 4.9], "RPBE": [-0.19, 1.14, 1.6, 3.7, 5.1], "bonds_at_the_saddle": "C–C 2.00 Å", "log10_prefactor": 13.7}, {"step": "CHCCHCHCC* → CCCHCHCC* + H*", "rev-vdW-DF2": [0.78, 6.2, 7.5, 8.4], "r²SCAN+rVV10": [0.01, 0.75, 6.6, 7.8, 8.6], "optB88-vdW": [0.17, 0.86, 5.4, 6.8, 7.8], "RPBE": [0.17, 0.84, 5.6, 7.0, 8.0], "bonds_at_the_saddle": "C–H 1.56 Å", "log10_prefactor": 14.4}, {"step": "CCHCHCHC* → CHCHCHC* + C*", "rev-vdW-DF2": [-0.36, 1.26, 0.3, 2.6, 4.2], "r²SCAN+rVV10": [-0.42, 1.39, -1.1, 1.4, 3.2], "optB88-vdW": [-0.25, 1.26, 0.4, 2.6, 4.2], "RPBE": [-0.29, 1.15, 1.5, 3.5, 5.0], "bonds_at_the_saddle": "C–C 2.04 Å", "log10_prefactor": 13.7}, {"step": "CHCHCHC* → CCHCHC* + H*", "rev-vdW-DF2": [-0.41, 0.32, 11.2, 11.6, 12.0], "r²SCAN+rVV10": [-0.52, 0.28, 11.6, 12.0, 12.2], "optB88-vdW": [-0.32, 0.41, 10.3, 10.8, 11.3], "RPBE": [-0.34, 0.38, 10.6, 11.1, 11.5], "bonds_at_the_saddle": "C–H 1.48 Å", "log10_prefactor": 14.4}, {"step": "C2H2* → CHC* + H*", "times": "2", "rev-vdW-DF2": [0.09, 0.79, 6.3, 7.5, 8.4], "r²SCAN+rVV10": [-0.01, 0.75, 6.7, 7.9, 8.7], "optB88-vdW": [0.17, 0.86, 5.4, 6.9, 7.9], "RPBE": [0.16, 0.84, 5.7, 7.1, 8.1], "bonds_at_the_saddle": "C–H 1.54 Å", "log10_prefactor": 14.5}, {"step": "CHC* → C2* + H*", "times": "2", "rev-vdW-DF2": [0.84, 1.5, -1.5, 1.1, 2.9], "r²SCAN+rVV10": [0.73, 1.49, -1.4, 1.2, 3.0], "optB88-vdW": [0.82, 1.49, -1.4, 1.1, 3.0], "RPBE": [0.9, 1.55, -2.1, 0.6, 2.5], "bonds_at_the_saddle": "C–H 1.63 Å", "log10_prefactor": 14.3}, {"step": "C2* → 2 C*", "times": "2", "rev-vdW-DF2": [-1.88, 0.79, 4.3, 5.7, 6.7], "r²SCAN+rVV10": [-2.01, 0.79, 4.3, 5.7, 6.7], "optB88-vdW": [-1.68, 0.91, 3.0, 4.6, 5.8], "RPBE": [-1.75, 0.85, 3.7, 5.2, 6.3], "bonds_at_the_saddle": "C–C 1.80 Å", "log10_prefactor": 12.7}, {"step": "CCHCHC* + C* → CCHCHCC*", "rev-vdW-DF2": [1.08, 1.94, -7.7, -4.1, -1.5], "r²SCAN+rVV10": [1.31, 2.1, -9.3, -5.5, -2.7], "optB88-vdW": [0.9, 1.89, -7.1, -3.6, -1.1], "RPBE": [0.89, 1.88, -7.0, -3.5, -1.1], "bonds_at_the_saddle": "C–C 1.81 Å", "log10_prefactor": 13.0}, {"step": "CCHCHCC* + C* → CCCHCHCC*", "rev-vdW-DF2": [0.12, 1.45, -2.8, -0.1, 1.8], "r²SCAN+rVV10": [1.51, -3.5, -0.7, 1.3], "optB88-vdW": [0.09, 1.42, -2.6, 0.1, 1.9], "RPBE": [0.21, 1.44, -2.7, -0.1, 1.8], "bonds_at_the_saddle": "C–C 1.92 Å", "log10_prefactor": 12.6}, {"step": "2 H* → H2*, with no saddle by assumption", "times": "17/2", "note": "Many starts of H2* fell apart as they relaxed on the learned potential PET-MAD, so the simulation lets it split and rejoin with no saddle, beside any path that has one. DFT didn't test that.", "reaction_energy_eV": {"rev-vdW-DF2": 0.99, "r²SCAN+rVV10": 1.2, "optB88-vdW": 0.89, "RPBE": 0.8}}, {"step": "H2* → H2(g)", "times": "17/2", "rev-vdW-DF2": [0.05, 0.05, 11.3, 11.2, 11.2], "r²SCAN+rVV10": [0.08, 0.08, 11.0, 11.0, 11.0], "optB88-vdW": [0.07, 0.07, 11.1, 11.1, 11.1], "RPBE": [-0.05, 0.0, 12.4, 12.1, 11.9], "log10_prefactor": 11.7}, {"step": "Rh* → Rh(s)", "reaction_energy_eV": {"rev-vdW-DF2": -0.83, "r²SCAN+rVV10": -0.84, "optB88-vdW": -0.76, "RPBE": -0.67}}]}, {"dose": "HCOOH", "sum": "2 CCCHCHCC* + 15 HCOOH(g) + 3 C* → 30 CO(g) + 17 H2(g)", "steps": [{"step": "CCCHCHCC* → CCHCHCC* + C*", "times": "2", "rev-vdW-DF2": [-0.12, 1.32, 0.1, 2.5, 4.2], "r²SCAN+rVV10": [1.41, -0.8, 1.7, 3.5], "optB88-vdW": [-0.09, 1.33, 0.0, 2.4, 4.1], "RPBE": [-0.21, 1.23, 1.1, 3.3, 4.9], "bonds_at_the_saddle": "C–C 1.92 Å", "log10_prefactor": 14.1}, {"step": "CCHCHCC* → CCHCHC* + C*", "times": "2", "rev-vdW-DF2": [-1.08, 0.86, 3.5, 5.0, 6.1], "r²SCAN+rVV10": [-1.31, 0.79, 4.2, 5.6, 6.6], "optB88-vdW": [-0.9, 0.99, 2.1, 3.8, 5.1], "RPBE": [-0.89, 0.99, 2.1, 3.9, 5.1], "bonds_at_the_saddle": "C–C 1.81 Å", "log10_prefactor": 12.5}, {"step": "CCHCHC* → CHCHC* + C*", "times": "2", "rev-vdW-DF2": [0.09, 1.32, -0.6, 1.8, 3.5], "r²SCAN+rVV10": [-0.02, 1.3, -0.4, 1.9, 3.6], "optB88-vdW": [1.35, -0.9, 1.6, 3.3], "RPBE": [0.13, 1.38, -1.2, 1.3, 3.0], "bonds_at_the_saddle": "C–C 1.78 Å", "log10_prefactor": 13.4}, {"step": "HCOOH(g) → HCOOH*", "times": "15", "rev-vdW-DF2": [-0.79, 0.0, 5.1, 5.0, 5.0], "r²SCAN+rVV10": [-0.98, 0.0, 5.1, 5.0, 5.0], "optB88-vdW": [-0.82, 0.0, 5.1, 5.0, 5.0], "RPBE": [-0.17, 0.0, 3.3, 3.2, 3.1]}, {"step": "CHCHC* → C2H2* + C*", "times": "2", "rev-vdW-DF2": [-1.18, 0.28, 10.6, 11.0, 11.3], "r²SCAN+rVV10": [-1.29, 0.26, 10.9, 11.2, 11.5], "optB88-vdW": [-1.09, 0.41, 9.1, 9.8, 10.3], "RPBE": [-1.07, 0.4, 9.3, 10.0, 10.4], "bonds_at_the_saddle": "C–C 1.74 Å", "log10_prefactor": 13.5}, {"step": "HCOOH* → HCO* + OH*", "times": "15", "rev-vdW-DF2": [-0.73, 0.28, 8.7, 9.2, 9.5], "r²SCAN+rVV10": [-0.97, 0.15, 10.2, 10.4, 10.5], "optB88-vdW": [-0.7, 0.3, 8.6, 9.1, 9.4], "RPBE": [-0.29, 0.67, 4.6, 5.8, 6.6], "bonds_at_the_saddle": "C–O 1.61 Å", "log10_prefactor": 11.7}, {"step": "C2H2* → CHC* + H*", "times": "2", "values": "as above"}, {"step": "CHC* → CH* + C*", "times": "2", "rev-vdW-DF2": [-0.84, 1.13, 1.2, 3.2, 4.6], "r²SCAN+rVV10": [-0.97, 1.11, 1.4, 3.4, 4.8], "optB88-vdW": [-0.72, 1.21, 0.3, 2.5, 4.0], "RPBE": [-0.74, 1.21, 0.4, 2.5, 4.1], "bonds_at_the_saddle": "C–C 1.92 Å", "log10_prefactor": 13.1}, {"step": "OH* → H* + O*", "times": "15", "rev-vdW-DF2": [0.03, 0.86, 5.6, 6.9, 7.8], "r²SCAN+rVV10": [-0.03, 0.95, 4.7, 6.1, 7.2], "optB88-vdW": [0.06, 0.92, 5.0, 6.4, 7.4], "RPBE": [0.17, 0.95, 4.6, 6.1, 7.1], "bonds_at_the_saddle": "O–H 1.44 Å", "log10_prefactor": 14.5}, {"step": "CH* + O* → HCO*", "times": "2", "rev-vdW-DF2": [0.21, 1.26, -1.2, 1.2, 2.8], "r²SCAN+rVV10": [0.3, 1.4, -2.7, -0.1, 1.8], "optB88-vdW": [0.15, 1.17, -0.3, 1.9, 3.5], "RPBE": [0.12, 1.18, -0.4, 1.9, 3.4], "bonds_at_the_saddle": "C–O 2.04 Å", "log10_prefactor": 12.2}, {"step": "HCO* → CO* + H*", "times": "17", "rev-vdW-DF2": [-0.65, 0.51, 9.2, 10.0, 10.6], "r²SCAN+rVV10": [-0.66, 0.45, 9.8, 10.5, 11.0], "optB88-vdW": [-0.65, 0.56, 8.7, 9.6, 10.2], "RPBE": [-0.87, 0.5, 9.4, 10.1, 10.7], "bonds_at_the_saddle": "C–H 1.43 Å", "log10_prefactor": 14.5}, {"step": "C* + O* → CO*", "times": "13", "rev-vdW-DF2": [-0.24, 1.76, -6.1, -2.8, -0.5], "r²SCAN+rVV10": [-0.05, 1.95, -8.1, -4.5, -2.0], "optB88-vdW": [-0.37, 1.76, -6.1, -2.8, -0.5], "RPBE": [-0.64, 1.67, -5.1, -2.0, 0.2], "bonds_at_the_saddle": "C–O 1.87 Å", "log10_prefactor": 12.6}, {"step": "CO* → CO(g)", "times": "30", "rev-vdW-DF2": [2.12, 2.12, -6.1, -2.3, 0.3], "r²SCAN+rVV10": [2.33, 2.33, -8.4, -4.2, -1.3], "optB88-vdW": [2.06, 2.06, -5.5, -1.8, 0.7], "RPBE": [1.66, 1.66, -1.3, 1.7, 3.7], "log10_prefactor": 16.3}, {"step": "2 H* → H2*, with no saddle by assumption", "times": "17", "values": "as above"}, {"step": "H2* → H2(g)", "times": "17", "values": "as above"}]}]}, "competing_reactions": {"fastest_steps_of_each_reactant_and_ligand": {"Rh(EtCp)(cod)*": [{"step": "Rh(EtCp)(cod)* → Rh(cyclo[CH2CH2CHCHCH2CHCHCH])(EtCp)* + H*", "values": "as above"}, {"step": "Rh(EtCp)(cod)* → Rh(cyclo[C(CHCH3)CHCHCHCH])(cod)* + H*", "rev-vdW-DF2": [-2.05, 0.23, 11.4, 11.6, 11.8], "r²SCAN+rVV10": [-2.38, 0.18, 11.9, 12.1, 12.2], "optB88-vdW": [-1.89, 0.33, 10.4, 10.8, 11.1], "RPBE": [-0.5, 0.35, 10.1, 10.6, 11.0], "bonds_at_the_saddle": "C–H 1.39 Å", "log10_prefactor": 13.7}, {"step": "Rh(EtCp)(cod)* → Rh(cyclo[CCH2CH2CHCHCH2CH2CH])(EtCp)* + H*", "note": "Its top isn't a converged saddle, but is held where a learned potential's was. In DFT further bonds parted beyond its top.", "rev-vdW-DF2": [-2.15, 11.2, 11.4, 11.5], "r²SCAN+rVV10": [-2.52, 0.1, 11.3, 11.5, 11.6], "optB88-vdW": [-2.0, 0.12, 11.1, 11.3, 11.5], "RPBE": [-0.84, 0.06, 11.7, 11.8, 11.9], "log10_prefactor": 12.4}, {"step": "Rh(EtCp)(cod)* → Rh(EtCp)(cod)(g)", "rev-vdW-DF2": [1.96, 1.96, -3.4, 0.3, 2.8], "r²SCAN+rVV10": [2.43, 2.43, -8.3, -3.7, -0.6], "optB88-vdW": [1.99, 1.99, -3.6, 0.1, 2.7], "RPBE": [-0.12, 0.0, 13.0, 13.1, 13.1], "log10_prefactor": 17.6}], "HCOOH*": [{"step": "HCOOH* → HCOO* + H*", "rev-vdW-DF2": [-0.68, 0.4, 10.5, 11.0, 11.3], "r²SCAN+rVV10": [-0.82, 0.41, 10.4, 10.9, 11.2], "optB88-vdW": [-0.69, 0.41, 10.5, 10.9, 11.2], "RPBE": [-0.5, 0.46, 9.8, 10.4, 10.8], "bonds_at_the_saddle": "O–H 1.48 Å", "log10_prefactor": 14.5}, {"step": "HCOOH* → COOH* + H*", "rev-vdW-DF2": [-0.78, 0.22, 10.2, 10.4, 10.6], "r²SCAN+rVV10": [-1.0, 0.07, 11.8, 11.7, 11.7], "optB88-vdW": [-0.67, 0.32, 9.2, 9.6, 9.9], "RPBE": [-0.4, 0.56, 6.6, 7.4, 8.0], "bonds_at_the_saddle": "C–H 1.32 Å", "log10_prefactor": 12.4}, {"step": "HCOOH* → HCOOH(g)", "rev-vdW-DF2": [0.79, 0.79, 8.2, 9.5, 10.4], "r²SCAN+rVV10": [0.98, 0.98, 6.1, 7.8, 9.0], "optB88-vdW": [0.82, 0.82, 7.8, 9.2, 10.1], "RPBE": [0.17, 0.17, 13.0, 13.1, 13.1], "log10_prefactor": 16.4}], "(EtCp)*": [{"step": "(EtCp)* → cyclo[C(CHCH3)CHCHCHCH]* + H*", "rev-vdW-DF2": [-0.44, 0.23, 11.0, 11.3, 11.4], "r²SCAN+rVV10": [-0.57, 0.17, 11.7, 11.8, 11.9], "optB88-vdW": [-0.4, 0.3, 10.3, 10.6, 10.9], "RPBE": [-0.15, 0.46, 8.5, 9.2, 9.7], "bonds_at_the_saddle": "C–H 1.39 Å", "log10_prefactor": 13.2}], "cod*": [{"step": "cod* → cyclo[CH2CH2CHCHCH2CHCHCH]* + H*", "rev-vdW-DF2": [-0.54, 0.13, 12.2, 12.3, 12.3], "r²SCAN+rVV10": [-0.64, 0.08, 12.7, 12.7, 12.7], "optB88-vdW": [-0.49, 0.21, 11.4, 11.6, 11.8], "RPBE": [-0.41, 0.23, 11.1, 11.4, 11.6], "bonds_at_the_saddle": "C–H 1.36 Å", "log10_prefactor": 13.4}, {"step": "cod* → cyclo[CCH2CH2CHCHCH2CH2CH]* + H*", "rev-vdW-DF2": [-0.37, 0.37, 10.5, 10.9, 11.1], "r²SCAN+rVV10": [-0.52, 0.25, 11.7, 11.9, 12.0], "optB88-vdW": [-0.24, 0.53, 8.7, 9.4, 9.9], "RPBE": [-0.18, 0.58, 8.2, 9.0, 9.5], "bonds_at_the_saddle": "C–H 1.48 Å", "log10_prefactor": 14.1}, {"step": "cod* → cod(g)", "rev-vdW-DF2": [2.36, 2.36, -7.3, -2.9, 0.2], "r²SCAN+rVV10": [2.82, 2.82, -12.2, -6.9, -3.2], "optB88-vdW": [2.28, 2.28, -6.4, -2.1, 0.9], "RPBE": [0.3, 0.3, 13.0, 13.1, 13.1], "log10_prefactor": 17.9}]}, "the_precursor_alone": {"about": "One dose and purge of the precursor on the clean face at 400 °C, in rev-vdW-DF2's simulation.", "gases_given_off_less_taken_up_per_nm2": {"H2(g)": 9.6, "Rh(EtCp)(cod)(g)": -1.2, "C2H2(g)": 0.0069}, "left_on_each_nm2": {"C*": 2.9, "CCCHCHCC*": 1.8, "CCHCHCC*": 0.76}, "one_of_its_routes": "Rh(EtCp)(cod)(g) → Rh(s) + CCCHCHCC* + CCHCHCC* + 17/2 H2(g) + 4 C*", "steps": [{"step": "Rh(EtCp)(cod)(g) → Rh(EtCp)(cod)*", "values": "as above"}, {"step": "Rh(EtCp)(cod)* → Rh(cyclo[CH2CH2CHCHCH2CHCHCH])(EtCp)* + H*", "values": "as above"}, {"step": "Rh(cyclo[CH2CH2CHCHCH2CHCHCH])(EtCp)* → Rh(EtCp)* + cyclo[CH2CH2CHCHCH2CHCHCH]*", "values": "as above"}, {"step": "cyclo[CH2CH2CHCHCH2CHCHCH]* → cyclo[CH2CHCHCH2CHCHCHCH]* + H*", "values": "as above"}, {"step": "cyclo[CH2CHCHCH2CHCHCHCH]* → cyclo[CH2CHCHCHCHCHCHCH]* + H*", "values": "as above"}, {"step": "cyclo[CH2CHCHCHCHCHCHCH]* → cyclo[CCHCH2CHCHCHCHCH]* + H*", "values": "as above"}, {"step": "Rh(EtCp)* → Rh(cyclo[C(CHCH3)CHCHCHCH])* + H*", "values": "as above"}, {"step": "cyclo[CCHCH2CHCHCHCHCH]* → cyclo[CCCH2CHCHCHCHCH]* + H*", "values": "as above"}, {"step": "Rh(cyclo[C(CHCH3)CHCHCHCH])* → Rh* + cyclo[C(CHCH3)CHCHCHCH]*", "values": "as above"}, {"step": "cyclo[CCCH2CHCHCHCHCH]* → cyclo[CCCH2CHCCHCHCH]* + H*", "values": "as above"}, {"step": "cyclo[CCCH2CHCCHCHCH]* → cyclo[CCCHCHCCHCHCH]* + H*", "values": "as above"}, {"step": "cyclo[CCCHCHCCHCHCH]* → CHCHCCCHCHCCH*", "values": "as above"}, {"step": "cyclo[C(CHCH3)CHCHCHCH]* → cyclo[C(CHCH2)CHCHCHCH]* + H*", "values": "as above"}, {"step": "cyclo[C(CHCH2)CHCHCHCH]* → cyclo[C(CHCH)CHCHCHCH]* + H*", "values": "as above"}, {"step": "cyclo[C(CHCH)CHCHCHCH]* → CHCHCHCHCCHCH*", "values": "as above"}, {"step": "CHCHCCCHCHCCH* → CHCCHCHCC* + C2H2*", "values": "as above"}, {"step": "CHCHCHCHCCHCH* → CHCHCCHCHCHC* + H*", "values": "as above"}, {"step": "CHCHCCHCHCHC* → CCHCHCHC* + C2H2*", "values": "as above"}, {"step": "CHCCHCHCC* → CCCHCHCC* + H*", "values": "as above"}, {"step": "CCHCHCHC* → CHCHCHC* + C*", "values": "as above"}, {"step": "CHCHCHC* → CCHCHC* + H*", "values": "as above"}, {"step": "C2H2* → CHC* + H*", "times": "2", "values": "as above"}, {"step": "CHC* → C2* + H*", "times": "2", "values": "as above"}, {"step": "C2* → 2 C*", "times": "2", "values": "as above"}, {"step": "CCHCHC* + C* → CCHCHCC*", "values": "as above"}, {"step": "2 H* → H2*, with no saddle by assumption", "times": "17/2", "values": "as above"}, {"step": "H2* → H2(g)", "times": "17/2", "values": "as above"}, {"step": "Rh* → Rh(s)", "values": "as above"}]}, "by_thermodynamics": {"about": "Each reactant's most favourable overall reaction by itself or with the film, whatever its rate, among the calculated solids and this network's gases, by rev-vdW-DF2's free energy at 300 °C.", "Rh(EtCp)(cod)": {"reaction": "Rh(EtCp)(cod)(g) → Rh(s) + 39/4 C(s) + 21/4 CH4(g)", "electronic energy, and free energy at 200, 300 and 400 °C with each gas at 1 bar, in eV": {"rev-vdW-DF2": [-5.4, -8.44, -9.0, -9.54], "r²SCAN+rVV10": [-5.55, -8.59, -9.15, -9.69], "optB88-vdW": [-5.59, -8.63, -9.19, -9.73], "RPBE": [-4.87, -7.9, -8.46, -9.0]}, "agreement": "The functionals agree on the sign at 300 °C, where they differ by up to 0.73 eV, or 8% of its mean size."}, "HCOOH": {"reaction": "HCOOH(g) → 3/4 CO2(g) + 1/4 CH4(g) + 1/2 H2O(g)", "electronic energy, and free energy at 200, 300 and 400 °C with each gas at 1 bar, in eV": {"rev-vdW-DF2": [-0.48, -0.78, -0.84, -0.9], "r²SCAN+rVV10": [-0.51, -0.81, -0.87, -0.93], "optB88-vdW": [-0.5, -0.8, -0.86, -0.92], "RPBE": [-0.62, -0.92, -0.98, -1.04]}, "agreement": "The functionals agree on the sign at 300 °C, where they differ by up to 0.14 eV, or 16% of its mean size."}}, "decomposition_in_the_gas": {"method": "Single points in Gaussian bases in our DFT code, on PBE0-D3(BJ) structures, for the single steps that a search with the learned potential OrbMol-v2 found likeliest. Saddles have transition-state theory's rates, and bonds that break without one a ceiling, from rejoining at every collision. The rates are for 10 Pa of the vapour in 100 Pa of N2, and are forward ones alone, so less is lost where the products rejoin. Surfaces, chains and routes of several steps aren't counted, and can be far faster. Against 5 measured rates of silanes' and aluminium alkyls' eliminations at high pressure, the rates were off by a mean factor of 18.1 in ωB97M-V, 19.8 in PBE0-D3(BJ) and 86.0 in r²SCAN-D4. As free-energy barriers, in ωB97M-V, 8 differences between them of over 0.2 eV (0.68 on average) were 29% off, and 100% had the right sign. So ωB97M-V missed our pass mark (tenfold, with differences under 50% off and 85% right in sign). No transition metal's rate was checked, nor the slowing at low pressure. These rates aren't in the simulation.", "Rh(EtCp)(cod)": {"fastest_at_400_°C": "Rh(EtCp)(cod) → Rh(EtCp) + cod", "doubts": ["A cyclic diene can pass its hydrogens to the metal and on to another ligand, or lose them as H2, in several steps, which the total lacks.", "Some of these results are doubtful; see the notes after them."], "log10 of a ceiling on the calculated channels' forward rate per second at 200, 300 and 400 °C": {"ωB97M-V": [-15.5, -9.0, -4.5], "PBE0-D3(BJ)": [-16.2, -10.0, -5.5], "r²SCAN-D4": [-12.9, -7.2, -3.3], "ωB97M(2)": [-18.1, -11.7, -7.0]}, "notes_on_the_results": {"doubts": ["The fastest channel, Rh(EtCp)(cod) → Rh(EtCp) + cod, needs a change of spin, so its real rate may be lower by many powers of ten.", "ωB97M-V's energy of Rh(EtCp)(cod) → Rh(EtCp) + cod is 54 kJ/mol below CCSD(T)'s 402 (both electronic), so the main value is unsure."]}}, "HCOOH": {"fastest_at_400_°C": "HCOOH → H2O + CO", "log10 of the calculated channels' forward rate per second at 200, 300 and 400 °C": {"ωB97M-V": [-18.4, -13.1, -9.4], "PBE0-D3(BJ)": [-18.0, -12.8, -9.1], "r²SCAN-D4": [-16.7, -11.7, -8.2], "ωB97M(2)": [-18.3, -13.0, -9.3], "CCSD(T)": [-18.4, -13.1, -9.3]}}}}, "simulated_growth": {"about": "Simulated every 25 °C. Growth is the metal's atoms a nm² in the last cycle, and counts from 0.15. It's unlimited, as in chemical vapour deposition, if it's over 30 or if a dose of the precursor by itself still deposits over a quarter as much after 200 to 1,900 s of it, on the shared steps, which lack any traps or routes that this cycle's add. That deposit may then still be changing, by tenfold or more. What one reactant deposits otherwise is named at about that share, and etching is a net loss of the metal. Such rates assume an endless supply of gas. Self-limited growth needn't be saturated, since the cycle may clear the residues that stop a reactant by itself. A window is where growth is self-limited, the metal's share of the deposit is within 9 at.% of the film's, the precursor doesn't go on depositing with its residues, and no foreign solid is named. One is named only if it's favoured at the end of every dose (in unlimited growth, of the precursor's), among the elements and the incomplete set of compounds, nearly all binary, that were calculated. The face also has to hold over one atom a nm² of each of its foreign elements, even if only in whole ligands, so a solid may be favoured within a window too. Of several, the one that gains most for each of its atoms is named, though another may be more stable. Where the cycles swing, and no solid passes that test in all of them, one that passes it in over half of them is named. All four functionals put every checked deposition from a halide, a carbonyl or RuO4 too far uphill, by about half of its enthalpy's mean size, so a lack of growth, or etching, may be false even where they agree.", "doubt": "The precursor's carbon has no sink in the model's main runs, so any that stays shuts the face, and limits the growth by assumption. A lack of deposition by the precursor alone, or a window's upper end, is therefore no sign that it's stable. In the other limit, if its carbon can also become graphite with no barrier, which may be too easy, the precursor alone first goes on depositing at 275 °C in rev-vdW-DF2. Only bare C atoms and chains become graphite, so any other fragments can jam the face, and delay that by over 100 K. At 375 to 400 °C in optB88-vdW the cycles don't settle, but swing, and their mean is given. Such swings need the model's uniform layer, and may not be real. Whether rev-vdW-DF2 has a window rests on which adsorbates are assumed to crowd each other.", "rev-vdW-DF2": {"outcomes": {"50 °C": "no growth of Rh", "75 to 350 °C": "no growth of Rh, with solid C favoured", "375 °C": "self-limited growth, with solid C favoured", "400 to 650 °C": "self-limited growth"}, "°C": [100, 150, 200, 250, 300, 350, 400], "Rh in a cycle": [0, 0, 0, 0, 0, 0.14, 0.76], "Rh from the precursor alone, with no sink for its carbon": [0, 0, 0, 0, 0, 0, 0], "Rh from the precursor alone, if its residues can form solids, and its carbon graphite, with no barrier": [0, 0, 0.0061, 0.029, 1.7, 2.6, 14], "earlier_cycles_that_did_grow_where_the_last_doesn't,_if_ten_or_more": {"350 °C": 24}, "C left in broken ligands by its first dose": [23, 23, 23, 23, 22, 19, 17], "at_350_°C_where_the_cycles_give_no_growth": {"left_on_each_nm2": {"C*": 6.3}, "most_limiting_step": "C* + O* → CO*, in the dose and purge of HCOOH. Its barrier on the bare face is 1.76 eV. Made ten times faster both ways, it raises the growth a few cycles later from 0.14 to 0.59, the most of 40 tried that pile up no residue. Over the last 20 of 200 more cycles the mean growth is 0.58 with that haste, and 0.14 without."}}, "r²SCAN+rVV10": {"outcomes": {"50 to 75 °C": "no growth of Rh", "100 to 350 °C": "no growth of Rh, with solid C favoured", "375 to 425 °C": "self-limited growth, with solid C favoured", "450 to 650 °C": "self-limited growth"}, "°C": [100, 150, 200, 250, 300, 350, 400], "Rh in a cycle": [0, 0, 0, 0, 0, 0.096, 0.54], "Rh from the precursor alone, with no sink for its carbon": [0, 0, 0, 0, 0, 0, 0], "Rh from the precursor alone, if its residues can form solids, and its carbon graphite, with no barrier": [0, 0, 0, 0, 0, 1.8, 2.7], "still_changing_in_the_last_cycle": "325 °C", "C left in broken ligands by its first dose": [23, 23, 23, 23, 22, 20, 18], "at_350_°C_where_the_cycles_give_no_growth": {"left_on_each_nm2": {"C*": 3.5, "O*": 2.1, "CCCHCHCC*": 0.91, "CCHCHC*": 0.49}, "most_limiting_step": "H2* → H2(g), in the dose and purge of HCOOH. Its barrier on the bare face is 0.08 eV. Made ten times faster both ways, it raises the growth a few cycles later from 0.096 to 0.14, the most of 41 tried that pile up no residue. Over the last 20 of 200 more cycles the mean growth is 0.15 with that haste, and 0.096 without."}}, "optB88-vdW": {"outcomes": {"50 to 400 °C": "no growth of Rh, with solid C favoured", "425 °C": "self-limited growth, with solid C favoured", "450 to 650 °C": "self-limited growth"}, "°C": [100, 150, 200, 250, 300, 350, 400], "Rh in a cycle": [0, 0, 0, 0, 0, 0, 0.07], "Rh from the precursor alone, with no sink for its carbon": [0, 0, 0, 0, 0, 0, 0], "Rh from the precursor alone, if its residues can form solids, and its carbon graphite, with no barrier": [0, 0, 0, 0.016, 1.9, 2.7, 11], "where_the_layer_swings_from_cycle_to_cycle_so_that_the_last_ones'_mean_is_given": "375 to 425 °C", "C left in broken ligands by its first dose": [23, 23, 23, 23, 23, 21, 19], "at_400_°C_where_the_cycles_give_no_growth": {"left_on_each_nm2": {"C*": 2.3, "CCHCHCC*": 1.4, "CCCHCHCC*": 1.3}}}, "RPBE": {"outcomes": {"50 to 650 °C": "no growth of Rh"}, "°C": [100, 150, 200, 250, 300, 350, 400], "Rh in a cycle": [0, 0, 0, 0, 0, 0.0052, 0.026], "Rh from the precursor alone, with no sink for its carbon": [0, 0, 0, 0, 0, 0, 0], "Rh from the precursor alone, if its residues can form solids, and its carbon graphite, with no barrier": [0, 0, 0, 0, 0, 0, 0], "C left in broken ligands by its first dose": [0.031, 0.051, 0.087, 0.13, 0.18, 0.26, 0.43], "at_400_°C_where_the_cycles_give_no_growth": {"left_on_each_nm2": {"O*": 0.66, "C*": 0.13}, "most_limiting_step": "Rh(EtCp)(cod)* → Rh(cyclo[CH2CH2CHCHCH2CHCHCH])(EtCp)* + H*, in the dose and purge of Rh(EtCp)(cod). Its barrier on the bare face is 0.31 eV. Made ten times faster both ways, it raises the growth a few cycles later from 0.026 to 0.052, the most of 64 tried that pile up no residue. Over the last 20 of 200 more cycles the mean growth is 0.052 with that haste, and 0.026 without."}}, "rev-vdW-DF2, if every adsorbate crowds every other": {"50 to 600 °C": "no growth of Rh, with solid C favoured", "625 °C": "self-limited growth, with solid C favoured", "650 °C": "self-limited growth"}}, "one_simulated_cycle": {"about": "Cycle 23 of rev-vdW-DF2's simulation at 400 °C, on each nm². Only the largest amounts are given.", "doses": [{"dose": "Rh(EtCp)(cod)", "gases_given_off_less_taken_up": {"H2(g)": 6.6, "Rh(EtCp)(cod)(g)": -0.76}, "left_after_its_purge": {"C*": 5.9, "CCCHCHCC*": 1.2, "CCHCHCC*": 0.12, "CCHCHC*": 0.057}}, {"dose": "HCOOH", "gases_given_off_less_taken_up": {"HCOOH(g)": -350000, "H2(g)": 340000, "CO2(g)": 340000, "CO(g)": 6800, "H2O(g)": 6700}, "left_after_its_purge": {"C*": 2.6}}]}, "simulated_window_up_to_400_°C": {"rev-vdW-DF2": "400 °C", "r²SCAN+rVV10": "none", "optB88-vdW": "none", "RPBE": "none", "agreement": "The functionals disagree on whether there is one.", "rev-vdW-DF2, if every adsorbate crowds every other": "none", "what the precursor's own deposition leaves of each window if its carbon can also become graphite with no barrier": {"rev-vdW-DF2": "none"}, "caveat": "Within rev-vdW-DF2's window, a long dose of the precursor by itself favours solid C. It might go on decomposing on that solid, which the model can't show, so a real window may end far lower.", "solids_within_a_cycle": "At 400 °C rev-vdW-DF2 favours solid C after Rh(EtCp)(cod), by 0.65 eV an atom. The model keeps such atoms on top, for another dose to remove, so a real film may be less pure, or that solid.", "self-limited growth, without the window's other conditions": {"rev-vdW-DF2": "375 to 400 °C", "r²SCAN+rVV10": "375 to 400 °C", "optB88-vdW": "none", "RPBE": "none"}}}